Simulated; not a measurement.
{"formula": "ZrO2", "space_group": "P4_2/nmc", "property": "the electronic and static permittivities, Born charges and optical vibrations at Γ", "method": {"name": "the dielectric response, starting from the crystal as relaxed in r²SCAN+D4", "program": "our DFT code", "run_in": "r²SCAN+D4", "as_run": ["Our DFT code calculated the response to a field by perturbation theory in r²SCAN, and the vibrations at Γ from displacements in r²SCAN+D4, for the relaxed crystal."], "by_quantity": ["birefringence: r²SCAN, of the electrons alone, at long wavelengths; in size", "electronic permittivity: r²SCAN", "refractive index: r²SCAN, of the electrons alone, at long wavelengths"], "in_general": "Perturbation theory gives the electronic permittivity and, except in most magnets, the Born charges. Where it can't take the ground state's functional, another stands in. Harmonic vibrations give the ions' part. Against measurements, r²SCAN's electronic permittivity was typically 5% off (HSE06's 2%), at worst 31% high or 66% low, and the top frequency 3%. Across 120 crystals, r²SCAN's static permittivity was typically 4% off below 20, and 21% above. Our DFT code gives the electrons' response and force constants. A repeat uses VASP. Our own scripts take slopes where runs give only forces or Berry phases, impose symmetry and sum rules, find the modes, and apply Gonze and Lee's formulas."}, "notes": ["Our DFT code calculated the response to a field by perturbation theory in r²SCAN, and the vibrations at Γ from displacements in r²SCAN+D4, for the relaxed crystal."], "structure": {"origin_choice": 2, "cell": {"a": 3.595, "c": 5.212}, "sites": [["Zr", "2a", 0.75, 0.25, 0.75], ["O", "4d", 0.25, 0.25, 0.0521]], "relaxed_in": "r²SCAN+D4", "starting_structure": "a calculated one from the Materials Project"}, "values": {"electronic_permittivity": "5.08 (in r²SCAN)", "static_permittivity": 53.2, "refractive_index": "2.253 (in r²SCAN)", "birefringence": "0.128 (in r²SCAN)", "lowest_optical_vibration_at_Γ_in_cm⁻¹": 106, "highest_vibration_at_Γ_without_the_longitudinal_shift_in_cm⁻¹": 653, "highest_vibration_at_Γ_with_the_longitudinal_shift_in_cm⁻¹": 747}, "notes_on_the_results": {"notes": ["Electronic permittivity ε∞, with the ions held: 5.27 in the plane of a and b and 4.70 along c, with a mean of 5.08. Well below the gap and above the vibrations, the mean gives a refractive index of 2.253, and the birefringence is 0.128, with the lower index for a field along c.", "Born charges in e, as means over directions: Zr +5.45, O −2.72 (principal values −3.65, −2.45 and −2.07).", "Static permittivity, with the ions free and the cell held: 70.8 in the plane of a and b and 18.0 along c, with a mean of 53.2. Of the 48.2 that the ions add to the mean, 38.7 comes from the vibration at 106 cm⁻¹ (kinetic energy 86% O and 14% Zr), 5.04 from that at 442 cm⁻¹ (88% O and 12% Zr) and 4.43 from that at 334 cm⁻¹ (74% O and 26% Zr). The polar vibrations' mean frequency, weighted by what each adds and taken over inverse squares, is 118 cm⁻¹.", "Optical vibrations at Γ, without the longitudinal shift, in cm⁻¹: 106* (×2), 138 (×2), 298, 305, 334*, 442* (×2), 446 (×2), 602, 648 (×2), 653. Those marked * are infrared-active. The lowest one's kinetic energy is 86% O and 14% Zr, and the highest one's 100% O. With the field that a long polar wave brings, the highest frequency in any direction is 747 cm⁻¹, and that vibration's kinetic energy is 78% O and 22% Zr."]}, "run_times": {"this_calculation": ["Our DFT code, r²SCAN+D4 finite-difference Γ-point phonons with their ground state (6 atoms, 150 k-points): 16 s on 4 vCPUs (AMD EPYC).", "Our DFT code, r²SCAN DFPT permittivity and Born charges with their ground state (6 atoms, 150 k-points, 600-point k-mesh for the field's response in a reduced basis): 39 s on 4 vCPUs (AMD EPYC).", "Together these used 3.7 vCPU-minutes."]}}